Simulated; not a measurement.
{"formula": "Rb2Mg3NpF12", "space_group": "R-3m", "property": "relaxed structure and formation energy", "method": {"name": "r²SCAN", "program": "dft", "known_error": "On compounds of Pa to Cm in our tests, with or without rVV10, it missed over 50 measured formation enthalpies by 0.07 to 0.08 eV per atom and 147 volumes by 2.2% on average."}, "notes": ["The values with spin–orbit coupling rest on a further run, with no atom moved and the spins started along c. All the others leave it out. With Pa to Cm we haven't tested the coupling's effect on the formation energy against measurement, and it can differ much between functionals and between programs.", "The hull is built from a list of measured and predicted phases of these elements, in the same method. Most of those were relaxed by a learned potential and then loosely by DFT, which in a few left the potential's cell as it was.", "In our tests the cohesive energies of Th to Cm missed by up to 1 eV per atom.", "A label such as F1 counts that element's sites, in the structure's order.", "The formation energy is relative to bcc Rb, hcp Mg, α-Np and F₂ molecules.", "Our list of phases has no other structure of this formula, so none was compared.", "A partly filled 5f shell has several states in r²SCAN, and a calculation can end in one that is up to 0.1 eV per atom above the lowest, with another gap and another ranking of the magnetic orders.", "The moments on neptunium are the spins alone, without the orbital moment, which opposes the spin and is usually as large or larger. The real moments on neptunium, and their order, may be quite different, or they may vanish.", "Neptunium has no stable isotope, so this crystal is radioactive.", "With spin–orbit coupling a gap in r²SCAN is usually too narrow, so it needn't be nearer the real one than the gap without.", "r²SCAN can choose the wrong magnetic order, or give one to a crystal that really has none."], "caution": "Some of these results are doubtful; see the notes after them.", "structure": {"cell": {"a": 7.423, "c": 16.265}, "sites": [["Rb", "6c", 0, 0, 0.395], ["Mg", "9d", 0.5, 0, 0.5], ["Np", "3a", 0, 0, 0], ["F", "18h", 0.1217, 0.8783, 0.1474], ["F", "18h", 0.1679, 0.8321, 0.9561]], "relaxed_in": "r²SCAN", "before_relaxation": {"source": "a calculated one from the Alexandria database", "space_group": "R-3m", "cell": {"a": 7.48, "c": 18.294}, "sites": [["Rb", "6c", 0, 0, 0.3996], ["Mg", "9d", 0.5, 0, 0.5], ["Np", "3a", 0, 0, 0], ["F", "18h", 0.1273, 0.8727, 0.1683], ["F", "18h", 0.1512, 0.8488, 0.9465]]}}, "values": {"formation_energy_eV_per_atom": -3.678, "energy_above_hull_meV_per_atom": 54, "cohesive_energy_eV_per_atom": 4.87, "band_gap_eV": 1.45, "gap_is_direct": true, "least_direct_gap_eV": 1.45, "density_g_per_cm3": 4.55, "volume_Å3_per_atom": 14.37, "magnetic_order": "ferromagnetic", "kind_of_order_is_decided_in_this_method": false, "net_moment_μB_per_formula_unit": 3.0, "formation_energy_with_spin_orbit_eV_per_atom": -3.677, "band_gap_with_spin_orbit_eV": 1.35, "dimensions_of_bonding": 3, "is_polar": false, "nearest_neighbours_Å": {"Mg–F": 1.95, "Np–F": 2.27, "Rb–F": 2.73}, "neighbours": {"Rb": "9 F (3 at 2.73, 3 at 3.06 and 3 at 3.39 Å) [6 more F at 3.72 Å]", "Mg": "6 F (4 at 1.95 and 2 at 2.00 Å) [MgF₆ octahedron, angles 81 to 99°]", "Np": "12 F (6 at 2.27 and 6 at 2.86 Å) [distorted NpF₁₂ icosahedron]", "F1": "2 Mg at 1.95 Å (145° apart), 1 Np at 2.86 Å and 2 Rb at 3.06 and 3.39 Å", "F2": "1 Mg at 2.00 Å, 1 Np at 2.27 Å and 1 Rb at 2.73 Å"}, "shortest_distances_of_other_pairs_Å": {"Rb–Rb": 3.41, "Mg–Np": 3.46, "Mg–Mg": 3.71}, "lowest_mixture_of_other_formulas": [{"formula": "MgF2", "space_group": "P4_2/mnm", "share_of_atoms": 0.5, "formation_energy_eV_per_atom": -3.835, "structure_is_from": "the Materials Project"}, {"formula": "Rb2NpF6", "space_group": "Cmcm", "share_of_atoms": 0.5, "formation_energy_eV_per_atom": -3.629, "structure_is_by_analogy": true}], "energy_above_that_mixture_meV_per_atom": 54}, "notes_on_the_results": {"notes": ["DFT reaches this structure both by itself and after a learned potential has taken the relaxation's first steps. No distortion of lower symmetry was looked for, except any that an order of spins or orbitals brings, so the crystal may be unstable against one.", "The lowest orders that were compared lie within 1 meV per magnetic atom of each other, so in this method the crystal would order only below about 10 K, if at all, unless other pairs of spins couple more strongly.", "Through its 6 F, Mg shares faces with 2 Np, and corners with 4 Mg (Mg–F–Mg 145°). Through its 12 F, Np shares faces with 6 Mg. That count leaves out Rb.", "The magnetic order is undecided, since the lowest states are too close to rank with confidence.", "The band gap is direct, at the zone-boundary point k = (0.5, 0, 0.5). Both edges of the gap belong to the majority spin. The valence bands are as high at Γ, to within 0.01 eV. The conduction bands are as low at the zone-boundary point k = (0, 0.5, 1), to within 0.01 eV. r²SCAN puts the filled 5f levels of neptunium too high and the empty ones too low, so the real gap may be much wider than r²SCAN's, as it was by 1.5 to 2 eV in our tests of three dioxides. Here k is in the reciprocal axes of the conventional cell.", "A run with spin–orbit coupling can settle in several states, so it was started both afresh and from the saved density of a run without the coupling. The start from the density gives the values with the coupling, since it ended 62 meV per Np atom below the fresh start, which had a gap of 1.49 eV. These starts can't rule out a still lower state. Each run that read the density was on the DFT code, and its time includes a repeat of the run that saved it."]}, "run_times": {"relaxation_and_ground_state": ["The learned potential PET-OMat, first guess at the structure, which DFT may not use (18 atoms): 17 s on 4 vCPUs (AMD EPYC).", "r²SCAN single point, 12 runs (18 atoms): from 23 s (5×5×5 k-mesh, light settings) to 72 s (128 k-points, spin-polarised, light settings) on 4 vCPUs (Intel Xeon), summing to 9.1 min.", "r²SCAN single point, 25 runs (spin-polarised): from 15 s (18 atoms, 128 k-points, light settings) to 3.9 min (36 atoms, 90 k-points) on 16 vCPUs (Intel Xeon), summing to 26 min.", "r²SCAN relaxation, 17 runs (spin-polarised): from 20 s (18 atoms, 3×3×3 k-mesh, 2 steps) to 21 min (36 atoms, 90 k-points, 11 steps) on 16 vCPUs, summing to 55 min.", "r²SCAN single point with band energies, 3 runs (18 atoms, spin-polarised): from 39 s (24 k-points, bands at 16 k-points) to 1.9 min (150 k-points, bands at 44 k-points) on 16 vCPUs (Intel Xeon), summing to 3.8 min.", "r²SCAN+SOC single point with band energies (18 atoms, 24 k-points, bands at 16 k-points): 33 s on 16 vCPUs (AMD EPYC).", "r²SCAN+SOC single point with band energies, 2 runs (18 atoms, 24 k-points): 9.1 min (bands at 16 k-points) and 43 min (with a search for the band edges over many further k-points) on 4 vCPUs (Intel Xeon).", "Together these used 27 vCPU-hours."]}}